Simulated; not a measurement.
{"material": "amorphous SiO₂/largely crystalline HfO₂ with an oxide layer of Zr, at 3.6×10¹⁴ cations/cm²", "family": "thinner and thicker dipole layers between amorphous silica and largely crystalline hafnia", "design": {"dopant": "Zr", "codopant": null, "share": 50, "cations": 4}, "added_cations_1e14_per_cm2": {"Zr": 3.63}, "method": "Learned potentials made this structure. NEP89 quenched the two films, and PET-MAD relaxed them, and then, with every mass set to 25 u, melted the middle of the stack at 5000 K, held it at 3200 K for 4.5 ps, cooled it to 1400 K in 9 ps and then to 100 K, and relaxed it. r²SCAN at 500 eV (PAW, Γ point, dipole correction) then relaxed it for up to 12 steps, towards 0.12 eV/Å. Atoms tagged 0 stayed where the potentials put them, and those tagged 2 moved as one body. The undoped stacks' and crystalline oxides' values were calculated beforehand in the DFT code, with the same PAW files. A threshold shift is the vacuum step of a blank, which is the same stack with a layer of HfO₂, less this stack's. The blank's layer has as many cations as this one. What HSE06 adds to the blank is taken from a blank with eight. No cell was tested for whether bonds still join the silica to the hafnia.", "check_against_measurements": "At this dose the method failed its check. With La, Al and Y, mean shifts from the blank were 0.165 V off, where predicting no shift gives 0.166, though the three came out in the measured order. From the stack with no layer, which wasn't the check's zero, they were 0.05 V off. The measured values were interpolated or scaled from other doses, and the other elements and quantities are unchecked at this one. No measured shift was compared for Zr.", "limits": "There is no silicon channel, gate metal or fixed charge, and the layer was put at the interface by hand. The potentials have no explicit long-range electrostatics. PET-MAD's energies favour large dipoles more than r²SCAN's do, so it probably exaggerates differences between layers. The slab's free faces can set its gap. The melt's height is fixed by an assumed volume for each oxide, which the added thickness mostly repeats.", "note": "This is one small glass. Its step scatters from glass to glass by 0.6 to 1.2 V, depending on the layer, so only the mean of many is a prediction. A state's shares are as the DFT code divides it among the atoms, and another division would give other shares.", "zero_of_the_shifts": "The blank only adds HfO₂ to HfO₂, which should shift nothing, yet its vacuum step lies 0.21 ± 0.05 V from that of the stack with no layer, for an unknown cause. So the zero of these shifts is unsure by about that much, and those from the blank were mostly more negative than the measured ones. This layer's mean shift is negative from the blank and positive from the stack with no layer, so the calculation doesn't show which way it moves a threshold.", "threshold_shift_of_all_cells_V": {"mean": -0.005, "standard_error": 0.066, "cells": 126, "mean_from_the_stack_with_no_layer": 0.207}, "r2SCAN": {"vacuum_step_hafnia_less_silica_eV": -1.924, "slab_gap_eV": 3.176, "highest_filled_state_shares": {"O": 0.94, "Si": 0.02, "Hf": 0.01, "Zr": 0.02}, "lowest_empty_state_shares": {"O": 0.43, "Si": 0.0, "Hf": 0.57, "Zr": 0.0}, "threshold_shift_V": 1.163, "largest_force_left_eV_per_angstrom": 0.119, "dopants": {"Zr": {"effective_coordination_number": 4.6, "oxygen_bond_angstrom": 2.046, "share_of_its_oxygens_on_Si": 0.25, "share_of_its_oxygens_on_Hf": 0.62}}, "Si_O_Si_bridges": 46, "oxygens_on_one_Si": 4, "O_O_bonds": 0}, "structure_from_the_learned_potentials": {"cell_angstrom": [10.5, 10.5, 28.0], "elements": "O Si O O O Si Si Si Si O O Si O O Si O O Si O O O Si O O O O O Si Si Si O O O O O Si O Si O Si O O O Si Si O O O Si Si O O Si O Si O O O O O O Si O O Si O O O O O O Si Hf O O Hf O Hf O Hf O O Hf O Hf O O O O O Hf Hf Hf O O Hf O O O Hf O Hf O Hf O O O O Hf Hf Hf Hf O Hf O O O Hf O O O O O Hf O Hf O O O O Hf O O O O Hf O O O O O Hf O O O Zr O Zr O Zr O O O Zr O O", "tags": "000101101000011110101101111000110100010111000001100111101000011001010111222211211122221111112221221122221111221112222112212122111112211121222211111111111111", "positions_angstrom": [[9.705, 2.914, 5.427], [5.353, 4.503, 6.838], [2.316, 9.972, 5.952], [6.258, 3.44, 10.617], [0.91, 6.389, 7.768], [9.386, 5.766, 13.612], [5.397, 8.782, 10.89], [0.956, 6.766, 6.168], [2.574, 7.377, 11.531], [6.154, 0.969, 8.033], [7.594, 1.298, 5.865], [10.492, 2.656, 8.577], [0.578, 3.699, 7.482], [6.092, 8.309, 9.49], [4.89, 2.641, 10.999], [1.708, 7.347, 10.157], [2.124, 10.147, 10.472], [9.18, 1.547, 6.204], [5.14, 10.283, 10.4], [6.654, 5.392, 6.458], [1.187, 3.536, 11.823], [2.185, 10.065, 12.115], [1.204, 1.643, 8.955], [3.54, 10.45, 12.776], [8.398, 7.037, 13.151], [5.325, 1.784, 12.244], [9.45, 4.711, 12.313], [7.882, 5.614, 7.464], [3.874, 9.891, 6.488], [2.011, 6.292, 8.953], [0.212, 6.577, 14.114], [6.552, 6.024, 10.3], [5.508, 2.968, 6.321], [2.526, 5.874, 12.121], [10.183, 0.298, 5.854], [0.75, 9.684, 6.417], [4.953, 0.424, 5.786], [7.326, 7.301, 9.619], [9.308, 1.839, 7.802], [2.391, 4.473, 11.275], [0.821, 0.29, 12.68], [3.779, 3.728, 11.444], [0.666, 5.363, 5.345], [6.073, 1.426, 6.468], [3.725, 6.947, 6.651], [9.153, 5.271, 6.619], [5.13, 4.514, 8.459], [2.133, 4.859, 9.699], [10.084, 3.43, 11.514], [10.303, 4.247, 6.161], [4.221, 5.457, 6.193], [9.946, 3.443, 9.89], [0.958, 0.085, 9.41], [8.902, 9.702, 12.491], [6.344, 4.606, 9.558], [3.804, 10.355, 8.052], [10.101, 0.047, 10.326], [2.442, 7.147, 5.715], [4.506, 8.368, 6.414], [0.769, 9.697, 8.05], [0.193, 8.203, 5.951], [8.084, 8.302, 12.161], [6.483, 8.647, 12.102], [7.91, 7.113, 8.114], [4.909, 0.551, 9.002], [1.863, 8.449, 12.568], [7.689, 4.542, 8.685], [4.339, 1.941, 9.639], [3.37, 6.848, 8.247], [4.074, 7.923, 11.262], [8.469, 7.827, 10.636], [9.862, 0.403, 11.906], [0.8, 6.513, 22.216], [0.792, 2.511, 20.648], [0.8, 5.036, 20.832], [4.298, 1.259, 22.229], [9.393, 1.061, 18.823], [2.612, 10.026, 17.294], [2.55, 5.362, 22.648], [0.676, 2.183, 18.42], [6.424, 2.314, 14.635], [7.4, 9.056, 17.578], [6.047, 3.922, 21.122], [6.05, 0.111, 22.655], [0.796, 1.256, 22.228], [7.796, 10.29, 20.834], [2.5, 1.006, 18.769], [2.524, 3.592, 19.02], [2.467, 8.776, 19.002], [9.587, 6.265, 18.662], [5.984, 4.957, 17.469], [4.193, 2.139, 18.482], [7.798, 6.512, 22.219], [4.295, 7.76, 20.641], [0.798, 10.291, 20.827], [9.41, 4.806, 17.1], [2.547, 2.553, 22.603], [7.793, 2.512, 20.643], [6.02, 1.153, 18.564], [9.275, 10.128, 17.289], [6.05, 7.802, 22.596], [7.797, 1.261, 22.227], [4.299, 10.287, 20.84], [2.548, 3.921, 21.127], [9.504, 3.681, 18.975], [4.454, 3.584, 17.095], [5.625, 10.206, 14.906], [1.839, 2.867, 16.751], [6.048, 9.174, 21.124], [9.547, 9.177, 21.113], [5.93, 10.354, 16.773], [2.65, 4.67, 17.323], [9.82, 1.542, 14.489], [4.299, 6.507, 22.224], [2.542, 7.805, 22.594], [9.54, 2.557, 22.605], [7.794, 7.762, 20.634], [0.853, 7.259, 18.502], [2.508, 6.167, 18.843], [9.549, 5.367, 22.646], [4.297, 5.036, 20.833], [7.497, 3.604, 16.938], [9.548, 7.808, 22.584], [4.118, 7.371, 18.545], [4.295, 2.508, 20.643], [2.547, 9.173, 21.119], [4.255, 6.04, 16.973], [0.816, 5.53, 16.982], [7.693, 6.079, 16.998], [6.005, 6.624, 18.842], [7.914, 7.385, 18.527], [9.549, 0.113, 22.644], [6.048, 5.361, 22.647], [9.688, 8.782, 18.812], [4.518, 8.96, 17.44], [7.783, 2.276, 18.504], [2.543, 0.11, 22.647], [6.131, 3.759, 19.063], [7.798, 5.04, 20.831], [0.8, 7.762, 20.63], [6.045, 2.553, 22.598], [9.546, 3.924, 21.128], [4.106, 0.883, 16.8], [9.713, 9.042, 15.634], [1.999, 10.114, 15.227], [4.645, 1.252, 13.995], [0.679, 0.488, 17.129], [8.249, 2.572, 15.155], [2.853, 2.172, 14.31], [1.213, 1.588, 15.188], [9.43, 1.987, 11.96], [8.941, 4.752, 14.859], [7.828, 0.969, 16.68], [0.829, 8.37, 14.885], [1.559, 8.11, 16.765], [9.903, 2.862, 16.711]]}, "structure_after_r2SCAN": {"cell_angstrom": [10.5, 10.5, 28.0], "elements": "O Si O O O Si Si Si Si O O Si O O Si O O Si O O O Si O O O O O Si Si Si O O O O O Si O Si O Si O O O Si Si O O O Si Si O O Si O Si O O O O O O Si O O Si O O O O O O Si Hf O O Hf O Hf O Hf O O Hf O Hf O O O O O Hf Hf Hf O O Hf O O O Hf O Hf O Hf O O O O Hf Hf Hf Hf O Hf O O O Hf O O O O O Hf O Hf O O O O Hf O O O O Hf O O O O O Hf O O O Zr O Zr O Zr O O O Zr O O", "tags": "000101101000011110101101111000110100010111000001100111101000011001010111222211211122221111112221221122221111221112222112212122111112211121222211111111111111", "positions_angstrom": [[9.705, 2.914, 5.427], [5.353, 4.503, 6.838], [2.316, 9.972, 5.952], [6.219, 3.464, 10.638], [0.91, 6.389, 7.768], [9.247, 5.755, 13.545], [5.325, 8.766, 10.863], [0.956, 6.766, 6.168], [2.507, 7.369, 11.528], [6.154, 0.969, 8.033], [7.594, 1.298, 5.865], [10.492, 2.656, 8.577], [0.578, 3.699, 7.482], [6.024, 8.284, 9.468], [4.851, 2.644, 10.967], [1.656, 7.336, 10.15], [2.061, 10.13, 10.468], [9.18, 1.547, 6.204], [5.099, 10.274, 10.393], [6.654, 5.392, 6.458], [1.115, 3.563, 11.824], [2.087, 10.048, 12.1], [1.204, 1.643, 8.955], [3.434, 10.426, 12.762], [8.292, 7.048, 13.109], [5.267, 1.714, 12.161], [9.341, 4.71, 12.253], [7.882, 5.614, 7.464], [3.874, 9.891, 6.488], [2.011, 6.292, 8.953], [0.099, 6.525, 14.021], [6.548, 6.03, 10.292], [5.508, 2.968, 6.321], [2.486, 5.87, 12.13], [10.183, 0.298, 5.854], [0.75, 9.684, 6.417], [4.953, 0.424, 5.786], [7.289, 7.315, 9.597], [9.308, 1.839, 7.802], [2.348, 4.47, 11.281], [0.725, 0.305, 12.661], [3.722, 3.696, 11.457], [0.666, 5.363, 5.345], [6.073, 1.426, 6.468], [3.725, 6.947, 6.651], [9.153, 5.271, 6.619], [5.13, 4.514, 8.459], [2.126, 4.861, 9.704], [10.024, 3.446, 11.475], [10.303, 4.247, 6.161], [4.221, 5.457, 6.193], [9.929, 3.47, 9.858], [0.921, 0.089, 9.396], [8.82, 9.724, 12.459], [6.342, 4.609, 9.557], [3.804, 10.355, 8.052], [10.047, 0.051, 10.288], [2.442, 7.147, 5.715], [4.506, 8.368, 6.414], [0.769, 9.697, 8.05], [0.193, 8.203, 5.951], [8.0, 8.322, 12.129], [6.404, 8.641, 12.08], [7.91, 7.113, 8.114], [4.909, 0.551, 9.002], [1.751, 8.437, 12.544], [7.689, 4.542, 8.685], [4.325, 1.953, 9.598], [3.37, 6.848, 8.247], [4.002, 7.922, 11.26], [8.418, 7.871, 10.614], [9.772, 0.418, 11.853], [0.448, 6.506, 22.076], [0.44, 2.504, 20.508], [0.448, 5.029, 20.692], [3.946, 1.252, 22.088], [9.096, 1.041, 18.704], [2.327, 10.032, 17.195], [2.198, 5.356, 22.508], [0.36, 2.178, 18.278], [6.19, 2.39, 14.539], [7.111, 9.076, 17.443], [5.696, 3.915, 20.982], [5.698, 0.104, 22.514], [0.445, 1.249, 22.088], [7.444, 10.283, 20.694], [2.192, 1.023, 18.633], [2.156, 3.577, 18.856], [2.123, 8.774, 18.881], [9.228, 6.278, 18.573], [5.624, 4.972, 17.318], [3.9, 2.163, 18.343], [7.447, 6.505, 22.078], [3.943, 7.753, 20.5], [0.446, 10.284, 20.686], [9.051, 4.851, 17.015], [2.195, 2.546, 22.462], [7.442, 2.506, 20.502], [5.734, 1.191, 18.418], [9.0, 10.137, 17.136], [5.699, 7.795, 22.456], [7.446, 1.254, 22.086], [3.947, 10.28, 20.699], [2.196, 3.914, 20.986], [9.148, 3.715, 18.894], [4.085, 3.596, 16.95], [5.434, 10.233, 14.828], [1.42, 2.91, 16.544], [5.696, 9.167, 20.984], [9.195, 9.17, 20.972], [5.647, 10.366, 16.696], [2.284, 4.678, 17.173], [9.647, 1.623, 14.405], [3.947, 6.5, 22.083], [2.19, 7.798, 22.453], [9.189, 2.55, 22.464], [7.442, 7.755, 20.493], [0.51, 7.252, 18.38], [2.159, 6.151, 18.727], [9.197, 5.36, 22.506], [3.946, 5.029, 20.693], [7.134, 3.651, 16.788], [9.197, 7.801, 22.443], [3.76, 7.361, 18.401], [3.943, 2.502, 20.503], [2.195, 9.166, 20.978], [3.883, 6.053, 16.83], [0.446, 5.564, 16.877], [7.352, 6.112, 16.862], [5.651, 6.629, 18.691], [7.565, 7.398, 18.391], [9.198, 0.106, 22.504], [5.697, 5.354, 22.506], [9.374, 8.78, 18.653], [4.223, 8.983, 17.369], [7.532, 2.308, 18.338], [2.192, 0.104, 22.507], [5.756, 3.774, 18.911], [7.446, 5.033, 20.691], [0.449, 7.755, 20.49], [5.693, 2.546, 22.457], [9.194, 3.917, 20.987], [3.804, 0.898, 16.673], [9.501, 9.009, 15.52], [1.805, 10.067, 15.124], [4.505, 1.288, 13.907], [0.395, 0.505, 16.967], [8.02, 2.593, 15.066], [2.696, 2.197, 14.169], [1.071, 1.528, 14.984], [9.36, 2.001, 11.883], [8.743, 4.772, 14.786], [7.552, 0.974, 16.535], [0.633, 8.337, 14.788], [1.337, 8.069, 16.66], [9.42, 2.848, 16.747]]}, "run_times": ["melt and quench of 2 cells with the learned potential PET-MAD, 64 runs (156 atoms): 1,876 to 5,556 s each on 4 vCPUs (AMD EPYC, Intel Xeon).", "r²SCAN relaxation, 128 runs (156 atoms): 100 to 693 s each on 16 vCPUs (AMD EPYC, Intel Xeon).", "HSE06 single point, 4 runs (156 atoms): 367 to 879 s each on 16 vCPUs (AMD EPYC, Intel Xeon)."]}